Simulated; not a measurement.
{"formula": "Ir2CuZn8", "space_group": "Immm", "property": "Bader charges", "method": {"name": "r²SCAN, with Bader's analysis of the density", "program": "our DFT code", "known_error": "In our tests on over 100 crystals, our DFT code's and VASP's mean charges of an element differed by 0.01 e in the median, and by about 0.3 e at most, in perchlorates, where our DFT code's match a calculation with all the electrons."}, "notes": ["Sites are numbered by element in the order of the structure's list, and are given only where an element's atoms differ by 0.05 e or more.", "A Bader charge is not an oxidation state: in a salt it's usually smaller, and in an alloy it also counts how the atoms share the space.", "Our own script averages the atoms' charges, and gives any maximum of the density on a bond between two like atoms of a non-metal or metalloid to those atoms.", "Electrons between the atoms, as in an electride, count as an atom's unless the density has a maximum there.", "The values leave out spin–orbit coupling."], "values": {"mean_charges_e": {"Ir": -1.14, "Cu": -0.14, "Zn": 0.3}, "charges_of_unlike_sites_e": {"Zn1": 0.21, "Zn2": 0.3, "Zn3": 0.35}, "mean_basin_volumes_Å3": {"Ir": 20.4, "Cu": 13.2, "Zn": 12.7}}, "structure": {"cell": {"a": 4.149, "b": 7.061, "c": 10.606}, "sites": [["Ir", "4i", 0, 0, 0.2835], ["Cu", "2a", 0, 0, 0], ["Zn", "4h", 0, 0.178, 0.5], ["Zn", "4j", 0.5, 0, 0.1339], ["Zn", "8l", 0, 0.2991, 0.1484]], "relaxed_in": "r²SCAN", "starting_structure": "a calculated one from the Alexandria database"}, "ground_state": {"method": "r²SCAN", "program": "our DFT code", "energy_above_hull_meV_per_atom": 82, "magnetic_order": "none"}, "run_times": {"this_property": ["Our DFT code, r²SCAN single point with Bader charges (11 atoms, 576 k-points): 88 s on 4 vCPUs (Intel Xeon)."]}}